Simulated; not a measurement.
{"defect": "a dangling bond on Ga, backed by three N", "passivant": "F", "place": "0.6 Å into the Al₀.₂₅Ga₀.₇₅N from interface 1, the metal face, (0001), of Al₀.₂₅Ga₀.₇₅N under SiO₂", "stack": "SiO₂ on the polar faces of Al₀.₂₅Ga₀.₇₅N", "series": ["one dangling bond's passivants (at H156, a dangling bond on Ga, backed by three N) in a stack of SiO₂ on the polar faces of Al₀.₂₅Ga₀.₇₅N, by the passivant", "F on the dangling bonds in a stack of SiO₂ on the polar faces of Al₀.₂₅Ga₀.₇₅N"], "model": "The clean cell has 266 atoms and is 11.5 × 11.5 Å in the plane. It repeats 12 Å of Al₀.₂₅Ga₀.₇₅N and 13 Å of amorphous SiO₂, with no vacuum. In the plane the Al₀.₂₅Ga₀.₇₅N has r²SCAN's lattice constant of GaN (a = 3.184 Å). About a quarter of each plane's cations are Al, at random, but its band edges are an ordered alloy's. The film is one small, fully bonded network of about 2.3 g/cm³, which stands in for the glass. Interface 1 has nine Ga–O and three Al–O bonds to the film. Interface 2 has seven N–Si and four N–Ga bonds to the film, with four Ga atoms in the film beside it. Both faces' bonding was chosen by counting electrons, to fill every bond and to offset the crystal's polarisation. The cell has one threefold Al atom and three threefold O atoms. The cell began with the bonds of a model of SiO₂ on the polar faces of GaN. That is one of 48 networks that were annealed by switching bonds under a model of springs, with six H atoms on chosen sorts of site. The learned potential PET-MAD relaxed the lowest, and r²SCAN chose among eight for a low energy, a clean gap, a small field in the channel and a usual density. The cell was aged until 47 anneals and pushes with PET-MAD proposed nothing that r²SCAN put 0.01 eV lower. r²SCAN then relaxed its atoms and its period. A real interface has many local structures, and this is only one.", "method": "Plane-wave PAW DFT in our DFT code, with waves that fade out about a cutoff of 510 eV and end at 561, the one k-point (¼, ¼, ¼) and 0.01 eV of Gaussian smearing. The meta-GGA r²SCAN and the screened hybrid HSE06 each relaxed all the atoms, at a fixed lattice. The learned potential PET-MAD, which knows no charge, relaxed 12 starts of the bare defect and 42 with the passivant, and proposed their forms. Rough neutral single points, and then the relaxed states' orbitals, suggested which charges could be stable with the Fermi level between about -1.0 and 5.3 eV on HSE06's scale below. No charge past ±4 was tried, nor past ±2 in a cell that differs from the clean one only by an O atom or an added H. r²SCAN relaxed the likeliest forms, and any that were built by rule, with the charge +1, 0 or −1 when bare and +2, +1 or 0 with the passivant. In each charge that the passivated one held, it also relaxed any new form among the lowest two that another learned potential found from those forms and 32 or more distortions. For the passivated defect that search had two rounds, whose starts and forms are counted together, repeats included. The second had more and other distortions, and handed up to twice as many forms to r²SCAN. HSE06 relaxed the lowest of them, and further starts. Each charge's lowest state was then solved again with a free spin and a search for lower electronic states. A charge counts only if it stays at the defect, and its periodic images are removed by this study's own solution of Komsa and Pasquarello's model for layered dielectrics. The single points are only of the charges that HSE06 holds. So small a cell can't show a shallow level. A layer's band edges are calculated apart, in the same functional on a k-mesh, and lined up by the potential at its inner atoms. They are the bulk material's, and lack a thin layer's confinement, though a monolayer's are those of the lone sheet. A crystal's have r²SCAN's shift from spin–orbit coupling, which nothing else has, and a glass's lie in the tails of its bands. No energy has vibrations or temperature.", "known_errors": "Against 10 measured activation energies of H₂'s reaction with dangling bonds and of the H's loss, with zero-point terms, HSE06 was 0.35 eV off on average (16% of their size). That missed our marks, but beat predicting no change between like cases. The others' mean misses were: HISS 0.36 eV (17%), r²SCAN 0.39 eV (18%). At the Si and Ge of a channel, its barriers counted from H₂ in the gas were on average 0.33 eV too low (21%), and its energies to free an H atom 0.48 eV too high (18%). Some of the measured barriers count from H₂ dissolved in the oxide, which could move that first error by 0.1 eV (6%) either way. Those are all in Si, SiGe, SiC or SiO₂, and no other material's, passivant's or step's energy was checked. r²SCAN's anharmonic X–H stretches were on average 2.6% from 12 measured ones, some of them on free surfaces. That failed our check, as it did no better between like cases than predicting no change. Against 10 measured levels of dangling bonds at Si and SiC under SiO₂, HSE06 was 0.58 eV off on average (28% of the gap). That failed our check, as it did no better between like cases than predicting no change. On Si its +1/0 levels were on average 0.31 eV too low (28%), and its 0/−1 levels 0.13 eV too high (12%). On SiC those of a C adatom over a second-layer C, which may not be the measured centre, were 2.01 eV too high (62%). On the hollow site, which was tried afterwards, its +1/0 level was 0.43 eV too low (13%), and its 0/−1 level 0.92 eV too high (28%). Against 46 measured levels of main-group defects in bulk crystals, placed in the middle of such stacks' channels, HSE06 gave a value for 43, and was 0.13 eV off on average (7% of the gap). That missed our marks, but beat predicting no change between like cases. Against 24 measured levels of transition metals placed likewise, HSE06 was 0.18 eV off on average (13% of the gap). That passed our check. Against 9 measured levels in insulators, which are less surely assigned, HSE06 gave a value for 7, and was 0.54 eV off on average (8% of the insulator's calculated gap), mostly too low. That missed our marks, but beat predicting no change between like cases. Against 36 measured valence offsets at insulators, HSE06 was 0.73 eV off on average (36% of their size), mostly too low. That missed our marks, but beat predicting no change between like cases. HSE06's isotropic hyperfine couplings were a median of 22% from 9 measured ones. That missed our marks, but beat predicting no change between like cases. This stack's HSE06 barrier for holes from Al₀.₂₅Ga₀.₇₅N into amorphous SiO₂, at its (0001) face, is 2.27 eV (70%) under one laboratory's measurement. A 4×4 k-mesh moved r²SCAN's formation energies of seven defects by up to 0.03 eV (about 1%) in a stack on Si that is 12 Å wide, and a Si vacancy's by 0.18 eV (about 5%) in one of 11 Å. The search for forms had one round unless the method says two, and it can miss a lower one, above all in a glass. After one round, a harder search put some charge over 0.1 eV lower in r²SCAN in 18 of 70 random defects, by 0.55 eV on average (19% of those formation energies) and up to 1.3. After two, a third round did so in 8 of 50 others, by 0.47 eV on average (23% of those formation energies) and up to 1.0. A state with fewer than two unpaired electrons had our DFT code's light search for lower electronic states, and its standard one lowered none of 180 such states. In 139 defects, VASP's r²SCAN levels on the same structures differed by 0.02 eV on average (0.8% of the first layer's HSE06 gap). In 73 cases drawn at random, a wider search from another seed found a passivated form over 0.1 eV lower in r²SCAN for 21, by up to 3.44 eV (74% of its binding energy). In 69 cases, VASP's r²SCAN binding energy on the same structures differed by 0.03 eV on average (0.5%).", "notes": ["The stack was built round an H atom at this site, so a larger passivant may have less room than one that was there as the insulator grew.", "In each charge the search preferred forms in which the passivant stays as a cap on that atom. One with other bonds can be lower.", "In HSE06 the passivant isn't only a cap, as it also bonds to other atoms: in charge 0, Ga137. Such a charge's energies aren't those of one bond.", "The lone interstitial: In HSE06's charge −1 it brings the new bonds Al79–F267, Al84–F267 and Ga87–F267. Charge +1 is lower in part of the gap, with holes in a new bond between two of the stack's anions beside the F.", "Bare: At a level outside the gap of Al₀.₂₅Ga₀.₇₅N, one of the two charges would in time give its carrier to those bands. It stays at the defect here, since this thin cell's gap is wider or its own atoms hold it.", "With the passivant: Other charges were tried only in r²SCAN, which gave none that HSE06 took up. This cell can't show a shallow level."], "conventions": "Edges, levels and orbitals count from each functional's own valence edge of Al₀.₂₅Ga₀.₇₅N, where that layer comes nearest to the bare defect, though a lone interstitial inside that layer counts from the edge at its own place. A built-in field makes that edge vary with depth, which moves any energy that changes the charge. A binding energy is what it takes to remove the passivant, and a reaction energy is negative where passivation gives energy off. An energy at an edge or at mid-gap has the Fermi level there in Al₀.₂₅Ga₀.₇₅N, and each defect in its lowest held charge. Atoms keep their numbers in the clean stack, added ones follow those, and z runs across the layers. Each near atom is at its periodic image nearest the defect, so a bond may cross the cell's edge. An IAO charge is an atom's charge in our DFT code's intrinsic atomic orbitals.", "band_edges_eV": {"HSE06": {"Al₀.₂₅Ga₀.₇₅N": {"valence": 0.0, "conduction": 3.72}, "amorphous SiO₂": {"valence": -0.98, "conduction": 6.49}}, "HISS": {"Al₀.₂₅Ga₀.₇₅N": {"valence": 0.0, "conduction": 4.6}, "amorphous SiO₂": {"valence": -1.25, "conduction": 7.29}}, "TASK": {"Al₀.₂₅Ga₀.₇₅N": {"valence": 0.0, "conduction": 3.68}, "amorphous SiO₂": {"valence": -0.89, "conduction": 7.61}}, "r²SCAN": {"Al₀.₂₅Ga₀.₇₅N": {"valence": 0.0, "conduction": 2.9}, "amorphous SiO₂": {"valence": -0.73, "conduction": 5.63}}, "G₀W₀ from HSE06, in the bulk crystal, on HSE06's scale, with no like correction to the defect's levels": {"known_error": "G₀W₀'s edges aren't shown to be better than the hybrids'. It has no vertex terms or vibrations, its gap of Si is 1.41 eV, or 26% over the 1.12 measured at room temperature, and a start from r²SCAN made seven crystals' gaps 6 to 15% narrower.", "Al₀.₂₅Ga₀.₇₅N": {"valence": -0.83, "conduction": 3.65}}}, "binding_energy_eV": {"against a free F atom": {"with both in charge 0": {"HSE06": 5.34, "HISS": 5.49, "r²SCAN": 5.55}, "at the valence edge": {"HSE06": 2.26, "HISS": 1.91, "r²SCAN": 3.17}, "at mid-gap": {"HSE06": 4.12, "HISS": 4.21, "r²SCAN": 4.62}, "at the conduction edge": {"HSE06": 5.34, "HISS": 5.14, "r²SCAN": 5.55}}, "against interstitial F, as found at one place 4.8 Å into the Al₀.₂₅Ga₀.₇₅N": {"at the valence edge, with that as the fluoride ion": {"HSE06": 3.32, "r²SCAN": 3.31}, "at mid-gap, with that as the fluoride ion": {"HSE06": 3.32, "r²SCAN": 3.31}, "at the conduction edge, with that as the fluoride ion": {"HSE06": 2.68, "r²SCAN": 2.79}, "at the valence edge, with that in its lowest charge, which in HSE06 is +1": {"HSE06": 0.99, "r²SCAN": 2.22}}}, "reaction_energy_at_mid-gap_eV": {"exchanging atoms with F₂ molecules": {"HSE06": -3.34, "HISS": -3.57, "r²SCAN": -3.76}, "from HF, giving off 1/2 H₂": {"HSE06": -0.44, "HISS": -0.52, "r²SCAN": -0.95}}, "effect on the gap of Al₀.₂₅Ga₀.₇₅N": {"bare, it has a deep level in the gap; with the passivant, it is neutral across the gap": ["HSE06", "HISS", "r²SCAN"]}, "lowest_held_charges_as_the_Fermi_level_rises_through_that_gap": {"bare": {"HSE06": ["+1", "0"], "HISS": ["+1", "0", "−1"], "TASK": ["+1", "0", "−1"], "r²SCAN": ["+1", "0"]}, "passivated": {"HSE06": ["0"], "HISS": ["0"], "r²SCAN": ["0"]}}, "charge_transition_levels_eV": {"bare": {"+1/0": {"HSE06": 3.08, "HISS": 3.58, "TASK": 2.51, "r²SCAN": 2.38}, "0/−1": {"HSE06": 3.74, "HISS": 4.25, "TASK": 3.61, "r²SCAN": 3.13}}, "passivated": "No deep level was found."}, "agreement_of_the_functionals": {"spread_of_the_binding_energy_at_mid-gap": "0.50 eV, or 12% of HSE06's binding energy", "all_give_the_reaction_with_the_elements_one_sign": true, "all_give_one_effect_on_the_gap": true}, "bare_at_mid-gap_in_HSE06": [{"charge": "+1", "net_spin_moment_mu_B": 0, "atoms": [{"atom": "Ga138", "bonds_angstrom": {"N124": 1.867, "N122": 1.872, "N125": 1.883}, "bond_angles_degrees": [115.2, 116.6, 122.3], "iao_charge": 0.97, "iao_charge_in_the_clean_stack": 0.67}], "largest_move_of_a_host_atom_angstrom": {"within 5 Å": 0.44, "beyond": 0.12}, "localised_orbitals": [{"eV": 4.34, "spin": "both", "filling": 0.0, "share_on_the_near_atoms": 0.5, "largest_shares": {"Ga138": 0.22, "N124": 0.05, "N122": 0.05, "N125": 0.04}}], "included_correction_for_periodic_images_eV": 0.12}], "passivated_in_HSE06": [{"charge": "0", "net_spin_moment_mu_B": 0, "atoms": [{"atom": "F267", "bonds_angstrom": {"Ga138": 1.993, "Ga137": 2.163}, "bond_angles_degrees": [89.5], "iao_charge": -0.48}, {"atom": "Ga138", "bonds_angstrom": {"N122": 1.9, "N124": 1.903, "N125": 1.96, "F267": 1.993}, "bond_angles_degrees": [82.7, 85.9, 107.9, 114.0, 118.2, 147.1], "iao_charge": 1.02, "iao_charge_in_the_clean_stack": 0.67}], "new_bonds_angstrom": {"Ga137–F267": 2.16, "Ga138–F267": 1.99}, "largest_move_of_a_host_atom_angstrom": {"within 5 Å": 0.26, "beyond": 0.08}, "included_correction_for_periodic_images_eV": 0.0, "near_atoms_angstrom": {"Ga138": [0.14, 0.73, -0.67], "F267": [-0.14, -0.73, 0.67], "N122": [-1.64, 0.27, -1.16], "N124": [1.56, -0.35, -1.34], "Ga137": [1.15, -2.02, -0.5], "Al136": [-1.95, -1.52, -0.44], "N125": [0.6, 2.6, -0.99], "O151": [2.58, -1.02, 0.95], "N121": [-0.6, -2.71, -1.14], "O266": [1.21, -0.31, 3.06], "Ga140": [3.28, 0.02, -0.51], "Ga148": [-2.89, 1.63, -0.58], "O153": [-2.4, -2.27, 1.08], "Ga107": [-1.59, 0.32, -3.1], "Al109": [1.55, -0.4, -3.17], "N93": [0.22, 0.85, -3.68], "O226": [-1.39, 0.13, 3.6], "Al141": [-0.72, 3.87, -0.88], "Ga110": [0.68, 2.62, -3.05]}}], "higher_forms_with_the_passivant": {"charge 0": {"HSE06": [{"eV_higher": 0.04, "net_spin_moment_mu_B": 0, "new_bonds_angstrom": {"Ga138–F267": 1.78}}], "r²SCAN": [{"eV_higher": 0.04, "net_spin_moment_mu_B": 0, "new_bonds_angstrom": {"Ga138–F267": 1.79}}]}}, "charges_tried_and_not_held_with_the_passivant": {"r²SCAN": {"+2": "a hole lay in the stack's own filled states, wholly or in part", "+1": "a hole lay in the stack's own filled states, wholly or in part"}}, "run_times": ["r²SCAN relaxation in our DFT code, 32 runs (265 to 267 atoms): 43 to 801 s each on 16 vCPUs (AMD EPYC, AMD EPYC 9755, Intel Xeon).", "search of the defect's forms with the learned potential PET-MAD, 5 runs (265 to 267 atoms): 134 to 437 s each on 16 vCPUs (AMD EPYC, Intel Xeon).", "r²SCAN single point with a search for lower states in our DFT code, 9 runs (265 to 267 atoms): 146 to 386 s each on 16 vCPUs (AMD EPYC, Intel Xeon).", "r²SCAN rough single points on the proposed forms in our DFT code, 7 runs (265 to 267 atoms): 35 to 339 s each on 16 vCPUs (AMD EPYC, Intel Xeon).", "HSE06 relaxation in our DFT code (266 atoms): 25 s on one H100.", "HSE06 single point with a search for lower states in our DFT code (266 atoms): 35 s on one H200.", "HSE06 relaxation in our DFT code, 3 runs (265 atoms): 21 to 32 s each on one H200.", "HSE06 single point with a search for lower states in our DFT code, 7 runs (265 to 267 atoms): 672 to 1,948 s each on 32 vCPUs (AMD EPYC, Intel Xeon).", "HISS single point with a search for lower states in our DFT code, 3 runs (265 atoms): 49 to 75 s each on one H200.", "HISS single point with a search for lower states in our DFT code (266 atoms): 73 s on one H100.", "TASK single point with a search for lower states in our DFT code, 4 runs (265 to 266 atoms): 122 to 283 s each on 16 vCPUs (AMD EPYC, Intel Xeon).", "relaxations with a learned potential, and not DFT, 8 runs (266 to 267 atoms): 6 to 12 s each on one shared H100.", "HSE06 relaxation in our DFT code, 6 runs (266 to 267 atoms): 568 to 2,040 s each on 16 vCPUs (Intel Xeon, Intel Xeon 6975P-C, Intel Xeon Platinum 8488C).", "HISS single point with a search for lower states in our DFT code (266 atoms): 1,098 s on 32 vCPUs (AMD EPYC).", "HSE06 relaxation in our DFT code, 2 runs (267 atoms): 482 to 645 s each on 32 vCPUs (AMD EPYC, Intel Xeon).", "r²SCAN relaxation in our DFT code (266 atoms): 16 s on one H100."]}